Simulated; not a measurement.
{"formula": "ZrVAl", "space_group": "Imma", "property": "magnetic ground state among collinear orders", "method": {"name": "r²SCAN", "program": "dft", "known_error": "On metals of V to Ni other than oxides and halides in our tests, it told rightly whether a magnet has a net moment or is an antiferromagnet in 82 of 96, made strong magnets' net moments 14% too large on average, and gave moments to 13 of 22 that have no magnetic order. Its competing phases and elements may have used any of our builds. Put on one zero, their energies agreed within 0.13 meV per atom in nine of ten, but about one magnetic run in fifty ended in another state."}, "notes": ["The moments are spins alone, and a site's is that within a sphere whose radius is about 0.4 of its atom's shortest bond.", "The polarisation is averaged over about 0.1 eV.", "Moments that are too large can reverse the polarisation's sign, as they do in iron.", "In our tests r²SCAN made most magnetic metals' net moments too large, a few by over half. A weak moment can be several times too large, and even a large one may not be real.", "r²SCAN's large moments on V made several metals' volumes over 5% too large in our tests."], "caution": "Some of these results are doubtful; see the notes after them.", "values": {"magnetic_order": "ferrimagnetic", "kind_of_order_is_decided_in_this_method": true, "net_moment_μB_per_formula_unit": 0.35, "magnetisation_T": 0.075, "site_moments_μB": {"Zr": 0.2, "V": [1.82, -1.82]}, "spin_polarisation_at_fermi_level_percent": 22, "list_of_orders": [{"order": "the ground state's order (spins opposed in all of the V–V pairs at 2.63 Å and none at 4.65 Å)", "energy_meV_per_magnetic_atom": -129}, {"order": "spins opposed in all of the V–V pairs at 2.63 Å and all at 4.65 Å", "energy_meV_per_magnetic_atom": -71}, {"order": "parallel spins (1.4 μB on V)", "energy_meV_per_magnetic_atom": 0}, {"order": "spins opposed in none of the V–V pairs at 2.63 Å and all at 4.65 Å (1.3 μB on V)", "energy_meV_per_magnetic_atom": 2.8}]}, "structure": {"cell": {"a": 5.261, "b": 5.375, "c": 7.592}, "sites": [["Zr", "4e", 0, 0.25, 0.6147], ["V", "4c", 0.25, 0.25, 0.25], ["Al", "4a", 0, 0, 0]], "relaxed_in": "r²SCAN", "starting_structure": "a calculated one from the Alexandria database"}, "ground_state": {"method": "r²SCAN", "program": "dft", "energy_above_hull_meV_per_atom": 37}, "notes_on_the_results": {"notes": ["By their coarse meshes of k-points, the list's energies can be several meV off.", "Spins are opposed in all of the V–V pairs at 2.63 Å.", "This is the lowest state found from 21 collinear starts. The list's distances and energies, per V, are from rougher runs with fewer k-points, on one structure close to the final one. With the two compared states relaxed and with the full k-points, this state lies 121 meV per V below parallel spins. The list leaves out further states, from −120 up.", "Parallel spins gain 7.4 meV per V over the state without moments, to which they first led, when they are relaxed from the opposed order's symmetrised structure and larger moments. The comparison of the orders is with that state.", "In its magnetic order, a distortion shifts atoms by up to 0.01 Å, which is averaged out in the structure that is given."]}}